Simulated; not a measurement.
{"series": "Loss of Cp from MCp as a radical, in the gas", "what_changes": "the central atom, M", "about": "These values are gathered from the members' own records, and the series may have further members that aren't given here. A pair of members is compared in the methods that have both. The methods disagree on it if two put it in opposite orders, each by more than any stated margin, and it's otherwise too close to tell if one is within that margin. Signs are counted likewise. A percentage is null where the mean size is within the margin. Agreement between methods doesn't show that they're right.", "quantities": [{"quantity": "the reaction's enthalpy at 298 K, in kJ/mol", "methods_and_checks": [{"for": ["LiCp", "GaCp", "InCp"], "about": "Single points, in Gaussian bases, on PBE0-D3(BJ) structures, with shared vibrational and spin–orbit terms. CCSD(T) is in a triple-zeta basis, with MP2's correction to quadruple zeta. A member may never have been made. The check that follows covers only the members that are marked as within it. On 36 measured main-group bond enthalpies (nearly all to H, halogens or alkyls, and none of them to Ga or In), ωB97M-V is off by a mean of 10 kJ/mol (3.1%), and passes the marks that were set beforehand."}, {"for": ["CuCp", "AgCp"], "about": "Single points, in Gaussian bases, on PBE0-D3(BJ) structures, with shared vibrational and spin–orbit terms. CCSD(T) is in a triple-zeta basis, with MP2's correction to quadruple zeta. A member may never have been made. The check that follows covers only the members that are marked as within it. On 30 measured transition metals' bond enthalpies (nearly all to F, Cl or methyl, and none of them to Zr or Hf), ωB97M-V is off by a mean of 18 kJ/mol (4.8%), and passes the marks that were set beforehand."}], "members": [{"member": "LiCp", "ωB97M-V": 365.1, "PBE0-D3(BJ)": 348.1, "r²SCAN-D4": 342.9, "ωB97M(2)": 360.7, "CCSD(T)": 360.4}, {"member": "CuCp", "note": "The DFT code warned of Cu in CCSD(T) (reference not lowest), so that method's value is less sure.", "ωB97M-V": 235.2, "PBE0-D3(BJ)": 211.5, "r²SCAN-D4": 219.8, "ωB97M(2)": 252.2, "CCSD(T)": 259.6}, {"member": "AgCp", "ωB97M-V": 152.2, "PBE0-D3(BJ)": 143.7, "r²SCAN-D4": 147.5, "ωB97M(2)": 153.7, "CCSD(T)": 155.6}, {"member": "GaCp", "ωB97M-V": 350.2, "PBE0-D3(BJ)": 348.9, "r²SCAN-D4": 347.4, "ωB97M(2)": 364.5, "CCSD(T)": 355.7}, {"member": "InCp", "note": "In has a degenerate ground state, whose spin–orbit lowering (about 19 kJ/mol to first order) is treated only roughly, and may be missed in part or wholly. Every method shares that error.", "ωB97M-V": 307.9, "PBE0-D3(BJ)": 304.6, "r²SCAN-D4": 303.6, "ωB97M(2)": 322.3, "CCSD(T)": 314.3}], "agreement": {"margin": 4.0, "all methods": {"on_each_member's_sign": {"agree": 5, "disagree": 0}, "on_each_pair's_order": {"agree": 9, "disagree": 1}}, "PBE0-D3(BJ) against ωB97M-V": {"on_each_member's_sign": {"agree": 5, "disagree": 0}, "on_each_pair's_order": {"agree": 9, "disagree": 0, "too_close_to_tell": 1}, "mean_difference": -10.8, "mean_absolute_difference_as_percent_of_the_mean_size": 3.8, "mean_absolute_difference_in_changes_between_members_as_percent_of_their_mean_size": 10.8}, "r²SCAN-D4 against ωB97M-V": {"on_each_member's_sign": {"agree": 5, "disagree": 0}, "on_each_pair's_order": {"agree": 9, "disagree": 1}, "mean_difference": -9.88, "mean_absolute_difference_as_percent_of_the_mean_size": 3.5, "mean_absolute_difference_in_changes_between_members_as_percent_of_their_mean_size": 9.2}, "ωB97M(2) against ωB97M-V": {"on_each_member's_sign": {"agree": 5, "disagree": 0}, "on_each_pair's_order": {"agree": 9, "disagree": 0, "too_close_to_tell": 1}, "mean_difference": 8.56, "mean_absolute_difference_as_percent_of_the_mean_size": 3.7, "mean_absolute_difference_in_changes_between_members_as_percent_of_their_mean_size": 10.3}, "CCSD(T) against ωB97M-V": {"on_each_member's_sign": {"agree": 5, "disagree": 0}, "on_each_pair's_order": {"agree": 10, "disagree": 0}, "mean_difference": 7.0, "mean_absolute_difference_as_percent_of_the_mean_size": 3.1, "mean_absolute_difference_in_changes_between_members_as_percent_of_their_mean_size": 11.3}}}]}